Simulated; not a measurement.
{"formula": "ZnMnCrS4", "space_group": "Imma", "property": "a calculation that gave no result", "of": {"calculation": "magnetocrystalline anisotropy", "settings": {"functional": "r2SCAN", "self-consistent": false}}, "method": {"name": "magnetocrystalline anisotropy, for the crystal as relaxed in r²SCAN", "program": "dft"}, "notes": ["The remaining notes are on the crystal's structure and ground state.", "Without a U, r²SCAN can turn an insulating sulfide or selenide with moments into a metal, as r²SCAN did GaV₄S₈ in our tests, though most such metals had no gap in HSE06 either.", "r²SCAN can give a metal moments that are too large, or that the real one lacks, and can choose the wrong order."], "structure": {"cell": {"a": 7.066, "b": 7.106, "c": 10.128}, "sites": [["Zn", "4e", 0, 0.25, 0.6284], ["Mn", "4c", 0.25, 0.25, 0.25], ["Cr", "4a", 0, 0, 0], ["S", "8h", 0, 0.016, 0.2375], ["S", "8i", 0.2312, 0.25, 0.0054]], "relaxed_in": "r²SCAN", "starting_structure": "a calculated one from the Alexandria database"}, "ground_state": {"method": "r²SCAN", "program": "dft", "energy_above_hull_meV_per_atom": 26, "magnetic_order": "ferromagnetic"}, "notes_on_the_results": {"notes": ["The anisotropy is not settled, since the spins' response to spin–orbit coupling comes out unstable. An unstable response may be the method's fault, or the calculated collinear order may be no minimum."]}, "run_times": {"this_calculation": ["r²SCAN single point with force-theorem magnetic anisotropy, stopped by an error, 3 runs (14 atoms, 6×6×6 k-mesh, spin-polarised): 48 s to 1.8 min each on 16 vCPUs (AMD EPYC), summing to 3.6 min."]}}